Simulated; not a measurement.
{"formula": "KZnBe3F9", "space_group": "P-6c2", "property": "Pockels effect", "method": {"name": "r²SCAN perturbation theory for χ⁽²⁾, the Raman tensors, the Born charges and the vibrations at Γ, in a clamped cell at 0 K and at low optical frequency", "program": "The DFT code, with our own scripts for combining those by Veithen, Gonze and Ghosez's formula", "known_error": "In our tests on ten bulk crystals with gaps over 1.5 eV in r²SCAN, a main entry was typically 16% from the measured one and 0.6 to 1.3 times it, but three or four times off against films of AlN and GaN, and other entries were rougher."}, "notes": ["r is in Voigt's notation, with x along a and z along c. Symmetry gives the entries that aren't listed, and all change sign in the inverted crystal.", "Each largest value is over all polarisations of the light and directions of the field. The field's sense, which isn't given, is the one that makes r positive, and its parts' signs follow that.", "A field E changes the refractive index n by −n³rE/2.", "The remaining notes are on the crystal's structure and ground state.", "The gap of a halide in r²SCAN is typically 25 to 35% too narrow, by our tests."], "values": {"largest_r_pm_per_V": 0.41, "largest_n3r_pm_per_V": 1.03, "largest_n3r_over_the_permittivity_along_the_field_pm_per_V": 0.24, "of_the_largest_r": {"light_polarised": "along a", "field": "at θ = 90° from z and φ = 90° from x", "electrons_part_pm_per_V": 0.07, "ions_part_pm_per_V": 0.33, "clamped_permittivity_along_the_field": 4.35, "vibrations_that_give_most": [{"frequency_cm-1": 133, "part_pm_per_V": 0.25, "kinetic_energy": "83% on K and 15% on F"}, {"frequency_cm-1": 287, "part_pm_per_V": 0.14, "kinetic_energy": "83% on F and 14% on Zn"}, {"frequency_cm-1": 179, "part_pm_per_V": -0.08, "kinetic_energy": "52% on F and 41% on Zn"}]}, "r_pm_per_V": {"r22": -0.41}, "electrons_parts_pm_per_V": {"r22": -0.07}, "ions_parts_pm_per_V": {"r22": -0.33}, "refractive_indices_for_light_polarised": {"across c": 1.365, "along c": 1.36}}, "structure": {"cell": {"a": 6.566, "c": 9.635}, "sites": [["K", "2a", 0, 0, 0], ["Zn", "2c", "1/3", "2/3", 0], ["Be", "6k", 0.4475, 0.0555, 0.25], ["F", "6k", 0.4237, 0.2833, 0.25], ["F", "12l", 0.0822, 0.4094, 0.1182]], "relaxed_in": "r²SCAN", "starting_structure": "a measured one from the Crystallography Open Database"}, "ground_state": {"method": "r²SCAN", "program": "dft", "energy_above_hull_meV_per_atom": 0, "magnetic_order": "none"}, "notes_on_the_results": {"notes": ["The electrons' response keeps r²SCAN's own gap, which is about 7.0 eV on its k-mesh, though a mesh can miss the band edges. The cell is clamped, as above its acoustic resonances, so the part that a piezoelectric strain adds is left out.", "The product n³r is largest for about the same light and field as r.", "The ratio of n³r to the clamped permittivity along the field is largest for about the same light and field as r."]}, "run_times": {"this_property": ["r²SCAN DFPT Raman tensors and χ⁽²⁾ with their ground state (28 atoms, 18 k-points, further k-points of its own for the field's response): 44 s on 16 vCPUs (AMD EPYC).", "r²SCAN DFPT Γ-point phonons, permittivity and Born charges with their ground state (28 atoms, 48 k-points, further k-points of its own for the field's response): 73 s on 16 vCPUs (AMD EPYC).", "Together these used 31 vCPU-minutes."]}}